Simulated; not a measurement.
{"formula": "Pd2TeSe3", "space_group": "C2/m", "property": "band gap", "method": {"name": "HSE06, without phonons or spin–orbit coupling, but for the values that name the coupling", "program": "our DFT code", "known_error": "In our tests HSE06 closed several narrow gaps, of up to 0.3 eV, and an optical one of 0.75 eV. A zero can also be false where the real crystal has a lower symmetry."}, "notes": ["The calculation keeps the crystal's symmetry, so it could miss a gap that needs orbitals or charges to order, or atoms to pair."], "values": {"band_gap_eV": 0.0, "band_gap_with_spin_orbit_eV": 0.0}, "structure": {"cell": {"a": 11.953, "b": 3.834, "c": 11.902, "beta": 112.47}, "sites": [["Pd", "4i", 0.1246, 0, 0.3771], ["Pd", "4i", 0.3702, 0, 0.1203], ["Te", "4i", 0.1154, 0, 0.7214], ["Se", "4i", 0.1416, 0, 0.0251], ["Se", "4i", 0.3554, 0, 0.4757], ["Se", "4i", 0.3994, 0, 0.7721]], "relaxed_in": "r²SCAN+rVV10", "starting_structure": "a calculated one from the Alexandria database"}, "ground_state": {"method": "r²SCAN+rVV10", "program": "our DFT code", "energy_above_hull_meV_per_atom": 8, "band_gap_eV": 0.0, "band_gap_with_spin_orbit_eV": 0.0, "magnetic_order": "none"}, "repeats": [{"of": "relaxation and ground state", "report": ["VASP relaxed Pd₂TeSe₃ again in r²SCAN+rVV10, from our DFT code's structure but with its own starting spins, with VASP's own PAW files and energies of the elements. Our DFT code's values are in brackets.", "It has space group C2/m, with a = 11.941 Å (11.953 Å), b = 3.838 Å (3.834 Å), c = 11.926 Å (11.902 Å), β = 112.58° (112.47°), and no atom shifted by more than 0.008 Å within the cell.", "Formation energy: −0.321 eV per atom (−0.324).", "Volume: 21.03 Å³ per atom (21.00).", "Gap in HSE06: 0.00 eV (0.00).", "Gap in r²SCAN+rVV10: 0.00 eV (0.00)."], "run_times": {"this_calculation": ["The learned potential PET-OMat, finite-difference Hessian to precondition DFT's relaxation, 2 runs (12 atoms): 10 to 11 s each on 4 vCPUs (AMD EPYC).", "Our DFT code, HSE06 single point with band energies (12 atoms, 5 k-points, bands at 3 k-points): 30 s on 16 vCPUs (AMD EPYC)."]}}, {"of": "HSE06 with spin–orbit coupling", "report": ["HSE06 with spin–orbit coupling couldn't be repeated in VASP, which repeats only a gap that is there both with the coupling and without it."]}], "notes_on_the_results": {"notes": ["When HSE06 is made self-consistent with spin–orbit coupling, there is still no gap."]}, "run_times": {"this_property": ["Our DFT code, HSE06 single point with band energies (12 atoms, 100 k-points, bands at 13 k-points): 71 s on 16 vCPUs (AMD EPYC).", "Our DFT code, HSE06 single point (12 atoms, 100 k-points): 66 s on 16 vCPUs (AMD EPYC).", "Our DFT code, r²SCAN+SOC single point with band energies (12 atoms, 135 k-points, with a search for the band edges over many further k-points): 43 s on 16 vCPUs (AMD EPYC).", "Our DFT code, HSE06+SOC single point with band energies (12 atoms, 100 k-points, bands at 5 k-points): 6.3 min on 32 vCPUs (AMD EPYC).", "Our DFT code, r²SCAN single point (12 atoms, 36 k-points): 7 s on 4 vCPUs (AMD EPYC).", "Our DFT code, r²SCAN single point (12 atoms, 432 k-points): 22 s on 16 vCPUs (AMD EPYC).", "Our DFT code, r²SCAN single point with band energies (12 atoms, 180 k-points, bands at 277 k-points): 35 s on 16 vCPUs (AMD EPYC).", "Together these used 4.4 vCPU-hours."]}}